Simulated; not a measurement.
{"formula": "Zn2SnO4", "space_group": "P4_122", "property": "core-level binding energy in X-ray photoemission", "of": {"line": "Zn 2p3/2"}, "method": {"name": "HSE06 without the valence electrons' spin–orbit coupling, with a core electron taken out of one atom in a supercell of 56 atoms, and the valence electrons relaxed (ΔSCF)", "program": "dft", "known_error": "In our tests without moments, this calculation in HSE06 put 15 measured lines of elements past Ti too low by 0.4 to 2.8 eV, so only differences between one element's crystals should be set against measurements."}, "notes": ["The hole leaves the supercell charged. The DFT code adds 0.58 eV for its periodic images, with the electrons' permittivity of 4.1 that it gives in r²SCAN.", "Counted from the valence band's top, an energy tells as much of that top as of the atom's charge, and a spectrum that is counted from the Fermi level would lie higher.", "The sites of Zn are numbered as the structure lists them, and a value without a site is the mean over its atoms.", "The energies are the calculation's own, with no measured line to set their scale. In the supercell, the DFT code's search for a lower state of the electrons was off. Satellites, vibrations and surfaces are left out.", "The remaining notes are on the crystal's structure and ground state.", "The gap of an oxide of Zn, Cd, In or tetravalent Sn in r²SCAN is often half the real one."], "structure": {"cell": {"a": 6.133, "c": 8.615}, "sites": [["Zn", "4a", 0, 0.2249, 0], ["Zn", "4c", 0.2538, 0.2538, 0.375], ["Sn", "4b", 0.5, 0.234, 0], ["O", "8d", 0.0102, 0.2554, 0.7561], ["O", "8d", 0.2574, 0.4776, 0.9901]], "relaxed_in": "r²SCAN", "starting_structure": "a calculated one from the Alexandria database"}, "values": {"binding_energy_from_the_valence_band_top_eV": 1016.15, "binding_energy_from_the_valence_band_top_by_site_eV": {"Zn1": 1016.01, "Zn2": 1016.29}, "counted_from": "the valence band's top"}, "ground_state": {"method": "r²SCAN", "program": "dft", "energy_above_hull_meV_per_atom": 8, "magnetic_order": "none"}, "notes_on_the_results": {"notes": ["The same calculation in plain r²SCAN gives a mean of 1022.33 eV. Part of that difference is the core's own, and alike in all of the element's crystals."]}, "run_times": {"this_property": ["HSE06 single point (28 atoms, 18 k-points): 27 s on 16 vCPUs (AMD EPYC).", "r²SCAN DFPT permittivity and Born charges with their ground state (28 atoms, 64 k-points, 64-point k-mesh for the density and further k-points of its own for the field's response): 70 s on 16 vCPUs (AMD EPYC).", "pydefect, image-charge correction: 3 s on 4 vCPUs (AMD EPYC).", "HSE06 ΔSCF core-level binding energy from a ground state and a spin-polarised core-hole run, 2 runs (56 atoms, 9 k-points): 13 min each on 16 vCPUs (AMD EPYC).", "r²SCAN single point (28 atoms, 18 k-points): 10 s on 4 vCPUs (AMD EPYC).", "r²SCAN ΔSCF core-level binding energy from a ground state and a spin-polarised core-hole run, 2 runs (56 atoms, 9 k-points): 49 to 57 s each on 16 vCPUs (AMD EPYC).", "Together these used 7.9 vCPU-hours."]}}